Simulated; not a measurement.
{"fragment": "(CH3)3CNH", "formula": "C4H10N", "face": "Mo₅Si₃(110)", "about": "Part of a network of reactions for the thermal atomic layer deposition of Mo5Si3 on itself. The slab was cut from the crystal at rev-vdW-DF2's lattice (a = 9.661, c = 4.905 Å), and is 6.8 Å thick, with its lowest 39% of atoms held and Si outermost. In rev-vdW-DF2 it had the lowest surface energy of 18 endings of 3 low-index faces that aren't polar, each in its smallest cell, at chemical potentials midway between those of the film's equilibria with its two neighbouring solids. In rev-vdW-DF2's tests of this slab with Cl, CO and an adatom, a finer k-mesh than the energies' moved an energy of adsorption by up to 0.01 eV (0.7%), a wider cell (where the site was the same) by 0.010 eV (0.5%), and more held layers by 0.11 eV (5.8%), where the percentages are of those energies' mean size.", "method": "Plane-wave PAW DFT. rev-vdW-DF2 made the structures and vibrations, from starts that learned potentials proposed, and r²SCAN+rVV10, optB88-vdW and RPBE are single points on those structures. optB88-vdW is close kin to rev-vdW-DF2, so their agreement shows little, and RPBE has no dispersion, so it binds large fragments too weakly. A star marks what is adsorbed. Each fragment is alone in its cell on a clean face, where a film that grows is crowded and rough. Energies are electronic, with no zero-point energy unless they say so. The slab is Mo30Si24, with its lowest 21 atoms held, in a cell of 1.01 nm² by 25 Å, with a dipole correction. Its k-mesh is 2×2 shifted for structures and 3×3 for energies, which are extrapolated from a Gaussian smearing of 0.2 eV. Each energy had a search for lower electronic states. rev-vdW-DF2's also tested for a magnet, and the other methods have spin only where it found one. Free molecules and solids were relaxed in rev-vdW-DF2 too, in cells and meshes of their own, and each method has one cutoff for them and the slab. Atoms count as bonded within 1.22 times the sum of their covalent radii plus 0.1 Å, and hollows of different stacking aren't told apart. Wavenumbers are with the slab held still, so by the reduced mass the stretch of a bond to one of its atoms is too low, by up to about half where that atom is much the lighter.", "search": "The learned potential PET-MAD relaxed 112 starts, which were made by docking it at random sites. It then tried 96 changes to the lowest. Another learned potential relaxed 144 more starts. DFT relaxed 2 of the proposed structures.", "known_errors": ["Against 9 binding energies of H, O and small molecules on Ru, Rh and Ir, derived from measurements, the mean absolute error was 0.33 eV (29% of the mean size) in rev-vdW-DF2, 0.49 (43%) in r²SCAN+rVV10, 0.33 (29%) in optB88-vdW and 0.29 (25%) in RPBE. In rev-vdW-DF2, all of them were too strong. RPBE's error is mostly that of NH₃ and two alkanes, which it binds too weakly or not at all. In rev-vdW-DF2, 7 differences between them of over 0.2 eV (0.61 on average) were 25% off, and 100% had the right sign. So rev-vdW-DF2 missed our pass mark (0.2 eV and 25%, with differences under 50% off and 85% right in sign). Trends between faces are barely tested. No measured case had a halogen, a precursor or a large ligand, or was on Mo or a compound.", "A random 75 early fragments were searched again, about three times as hard and from another seed. In rev-vdW-DF2 that found a state over 0.1 eV lower (3% of a mean formation energy) in 6 of them, by at most 0.8 eV. The larger ones among them had had about 50 to 65 starts on PET-MAD, where later ones have 112."], "formation_energy_eV": {"reaction": "4 CH4(g) + NH3(g) → (CH3)3CNH* + 4.5 H2(g)", "rev-vdW-DF2": 1.22, "r²SCAN+rVV10": 1.52, "optB88-vdW": 1.13, "RPBE": 3.08, "range": "1.95 eV, 112% of their mean size (0.39 eV without RPBE)", "signs": "agree"}, "in_rev-vdW-DF2": {"bonded": "N to 2 Mo", "bonds_to_the_slab_Å": {"N14–Mo(s)": [2.17, 2.17]}, "own_bonds_Å": {"C1–C5": 1.52, "C5–C6": 1.54, "C5–C10": 1.54, "C5–N14": 1.51}, "bader_charge_e": -0.44, "bader_charges_e": {"C1": 0.01, "C5": 0.32, "C6": 0.02, "C10": 0.02, "N14": -1.09}, "work_function_eV": {"clean": 4.92, "with_it": 4.31}, "d_band_centre_of_the_bonded_atoms_when_clean_eV": -0.32, "largest_move_of_a_slab_atom_Å": 0.2, "wavenumbers_cm-1": "64 72 95 189 224 226 235 290 309 369 371 462 512 552 755 777 857 894 920 928 998 1012 1155 1174 1196 1335 1343 1361 1378 1417 1422 1422 1440 1450 1456 2927 2928 2933 2994 2997 2998 3000 3013 3016 3285", "structure_Å": "C1 0.00 0.00 2.20; H2 -0.31 -0.92 1.68; H3 0.30 -0.28 3.22; H4 0.89 0.41 1.69; C5 -1.13 1.02 2.26; C6 -0.65 2.27 3.01; H7 -0.39 2.02 4.05; H8 -1.44 3.04 3.04; H9 0.23 2.71 2.53; C10 -2.33 0.42 3.01; H11 -2.67 -0.51 2.52; H12 -3.17 1.13 3.03; H13 -2.05 0.19 4.05; N14 -1.60 1.46 0.90; H15 -2.34 2.14 1.13; Mo(s) -0.56 2.28 -0.82; Mo(s) -2.34 0.35 -0.82"}, "run_times": ["a search for a fragment's poses with the learned potential PET-MAD (69 atoms): 415 s on 16 vCPUs (AMD EPYC).", "relaxations with a learned potential, and not DFT (69 atoms): 25 s on one shared H100.", "rev-vdW-DF2 relaxation of a slab, 3 runs (54 to 69 atoms): 20 to 110 s each on 16 vCPUs (AMD EPYC, Intel Xeon).", "rev-vdW-DF2 single point on a slab, with a search for lower electronic states, 3 runs (54 to 69 atoms): 17 to 147 s each on 16 vCPUs (AMD EPYC, Intel Xeon).", "r²SCAN+rVV10 single point on a slab, with a search for lower electronic states, 2 runs (54 to 69 atoms): 51 to 134 s each on 16 vCPUs (AMD EPYC, Intel Xeon).", "optB88-vdW single point on a slab, with a search for lower electronic states, 2 runs (54 to 69 atoms): 41 to 48 s each on 16 vCPUs (Intel Xeon).", "RPBE single point on a slab, with a search for lower electronic states, 2 runs (54 to 69 atoms): 33 to 41 s each on 16 vCPUs (AMD EPYC, Intel Xeon).", "rev-vdW-DF2 force constants of an adsorbate by finite differences in the DFT code, 3 runs (69 atoms): 249 to 468 s each on 16 vCPUs (AMD EPYC, Intel Xeon)."]}